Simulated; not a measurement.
{"formula": "Sm(SeO3)Cl", "space_group": "Pnma", "property": "surface energy and band edges", "of": {"face": "(0 1 0)", "termination": "O, with SmSeOCl at 1.24 Å beneath it as cut"}, "method": {"name": "r²SCAN on a slab, with HSE06 for the band edges that are marked so", "program": "our DFT code", "known_error": "In our tests on ten faces, ionisation energies were on average 0.4 eV off in HSE06 and 0.8 in r²SCAN, and up to 1.1 and 1.7 too low (MgO), and seven faces' affinities 0.3 and 0.4 eV off on average, and up to 0.9 and 1.2; the surface energy is untested."}, "notes": ["The band edges are the crystal's own, and leave out the face's states in the gap.", "The cut breaks 6.0 Sm–O (2.34 Å) bonds per nm², for the two new faces together.", "The band edges leave out the 4f levels of Sm, which may really lie in the gap and set the ionisation energy or the affinity.", "The slab is bare and stoichiometric. A learned potential (PET-OMat) chose its cut and starting positions, from which r²SCAN relaxed it, with its middle held. A reconstruction may have been missed.", "The remaining notes are on the crystal's structure and ground state.", "Sm is calculated as trivalent, with its 4f electrons held in the core, so their moment and levels are left out. Its PAW file is pslibrary's, regenerated with an added f projector that was set by agreement with VASP.", "Sm's empty 4f level may really lie below the conduction band, and narrow the gap.", "The gap in r²SCAN is usually too narrow, unless a real 4f level lies inside it."], "values": {"surface_energy_J_per_m2": 0.45, "ionisation_energy_eV": 7.67, "electron_affinity_eV": 2.65, "ionisation_energy_hse06_eV": 8.3, "electron_affinity_hse06_eV": 2.26, "gap_at_face_eV": 4.79, "filled_surface_states_above_valence_top_eV": 0.24, "tensile_surface_stress_averaged_over_directions_N_per_m": 0.4, "outer_atoms_move_out_from_slab_middle_A": {"O": 0.01}}, "structure": {"cell": {"a": 7.38, "b": 7.104, "c": 8.974}, "sites": [["Sm", "4c", 0.1087, 0.25, 0.0382], ["Se", "4c", 0.213, 0.25, 0.6308], ["Cl", "4c", 0.4438, 0.25, 0.1823], ["O", "4c", 0.2519, 0.25, 0.8145], ["O", "8d", 0.143, 0.5754, 0.0688]], "relaxed_in": "r²SCAN", "starting_structure": "a calculated one from the Materials Project", "slab": {"atoms": 72, "thickness_A": 21.3, "surface_cell": {"a": 7.38, "b": 8.97, "gamma": 90.0}}}, "ground_state": {"method": "r²SCAN", "program": "our DFT code", "energy_above_hull_meV_per_atom": 0, "magnetic_order_without_4f_moments": "none"}, "run_times": {"this_property": ["The learned potential PET-OMat, first guess at the structure, which DFT may not use (24 atoms): 13 s on 4 vCPUs (AMD EPYC).", "The learned potential PET-OMat, screening and relaxations of candidate slabs, 3 runs (at most 128 atoms): from 3.3 min (1 face) to 12 min (13 faces) on 16 vCPUs (AMD EPYC), summing to 19 min.", "Our DFT code, r²SCAN relaxation in a fixed cell, 6 runs (cell with vacuum): from 29 s (48 atoms, 6 k-points, 6 steps) to 60 s (72 atoms, 6 k-points, 7 steps) on 16 vCPUs (AMD EPYC), summing to 4.5 min.", "Our DFT code, r²SCAN single point, 7 runs (cell with vacuum): from 9 s (48 atoms, 9 k-points) to 34 s (72 atoms, 6 k-points) on 16 vCPUs (AMD EPYC), summing to 2.5 min.", "Our DFT code, r²SCAN single point, 5 runs: from 15 s (24 atoms, 3×3×3 k-mesh) to 34 s (48 atoms, 4 k-points, cell with vacuum) on 4 vCPUs (AMD EPYC), summing to 2.0 min.", "Our DFT code, r²SCAN single point with band energies, 3 runs (72 atoms, cell with vacuum): from 39 s to 67 s (both of those: 9 k-points, bands at 16 k-points) on 16 vCPUs (AMD EPYC), summing to 2.4 min.", "Our DFT code, r²SCAN single point with band energies (24 atoms, 3×3×3 k-mesh, bands at 1 k-point): 14 s on 4 vCPUs (AMD EPYC).", "Our DFT code, HSE06 single point with band energies (24 atoms, 3×3×3 k-mesh, bands at 3 k-points): 3.6 min on 16 vCPUs (AMD EPYC).", "Our DFT code, HSE06 single point, 3 runs (48 atoms, 4 k-points, cell with vacuum): 18 to 82 min each on 16 vCPUs (AMD EPYC), summing to 2.0 h.", "Together these used 41 vCPU-hours.", "These runs were for 3 cuts of its faces together."]}}